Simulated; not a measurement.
{"formula": "AlAs", "space_group": "F-43m", "property": "the elastic constants, and the bulk, shear and Young's moduli", "method": {"name": "small strains, starting from the crystal as relaxed in rVV10", "program": "VASP 6.6.1", "run_in": "rVV10", "as_run": ["VASP strained the relaxed crystal, in rVV10."], "in_general": "The cell is strained slightly along each independent direction, its atoms are relaxed, and the elastic constants are read from the stresses, in the ground state's own method and magnetic order. The moduli are Hill's means for a dense polycrystal at 0 K. They say how a perfect crystal gives at first, and nothing of when it yields or breaks. Our DFT code, VASP or ABINIT gives the forces and stresses, and our own scripts fit the constants to them. Outside our DFT code they also relax the atoms, and they correct VASP's stress for its cutoff."}, "notes": ["VASP strained the relaxed crystal, in rVV10."], "structure": {"cell": {"a": 5.754}, "sites": [["Al", "4a", 0, 0, 0], ["As", "4c", 0.25, 0.25, 0.25]], "relaxed_in": "rVV10", "starting_structure": "a measured one from the Crystallography Open Database"}, "values": {"bulk_modulus_in_GPa": 65, "shear_modulus_in_GPa": 40, "Young's_modulus_in_GPa": 99}, "notes_on_the_results": {"notes": ["Elastic constants in GPa (atoms relaxed under strains of about 1%): C₁₁ = 101, C₁₂ = 46.9, C₄₄ = 51.2.", "A polycrystal, by Hill's mean: bulk modulus 64.9 GPa, shear modulus 39.6 GPa, Young's modulus 98.6 GPa, Poisson's ratio 0.25."]}, "run_times": {"this_calculation": ["The learned potential PET-OMat, finite-difference Hessian to precondition DFT's relaxation, 2 runs (2 atoms): 9 s each on 4 vCPUs (AMD EPYC).", "VASP, rVV10 relaxation in a fixed cell for the elastic constants, 2 runs (2 atoms, 7×7×7 k-mesh, 2 steps): 26 s each on 16 vCPUs (AMD EPYC).", "Together these used 15 vCPU-minutes."]}}